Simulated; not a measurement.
{"formula": "C8H14ClNO", "space_group": "P2_1", "property": "effective masses", "method": {"name": "r²SCAN+rVV10 without spin–orbit coupling or phonons, as the bare bands' conductivity masses, averaged over each edge's carriers at 300 K", "program": "The DFT code and BoltzTraP2 26.3.1"}, "notes": ["A carrier's mass is the harmonic mean over directions.", "The distance to the next band is the least at one k-point, among the states within 0.1 eV of the edge.", "Values are capped at 50 mₑ. A heavier mass is only rough, and the interpolation's noise can make it far too light.", "The remaining notes are on the crystal's structure and ground state.", "In a crystal of molecules, the gap in r²SCAN+rVV10 was typically 35 to 45% narrower than by G₀W₀ in our tests."], "values": {"electron_mass_mₑ": 3.5, "electron_masses_by_direction_mₑ": {"along a": 2.1, "along b": 2.8, "normal to the ab plane": "over 50"}, "electron_density_of_states_mass_mₑ": 5.2, "effective_density_of_conduction_states_at_300_K_per_cm3": 3e+20, "conduction_bottom_at": "Γ", "distance_to_the_next_conduction_band_eV": 0.01, "hole_mass_mₑ": 3.2, "hole_masses_by_direction_mₑ": {"at 2° from a": 2.1, "along b": 2.2, "at 2° from the normal to the ab plane": "over 50"}, "hole_density_of_states_mass_mₑ": 3.9, "effective_density_of_valence_states_at_300_K_per_cm3": 2e+20, "valence_top_at": "Γ", "distance_to_the_next_valence_band_eV": 0.35}, "structure": {"cell": {"a": 7.409, "b": 7.228, "c": 8.697, "beta": 105.99}, "sites": [["C", "2a", 0.0531, 0, 0.3439], ["C", "2a", 0.0531, 0.5128, 0.4037], ["C", "2a", 0.094, 0.5281, 0.5697], ["C", "2a", 0.1889, 0.5423, 0.324], ["C", "2a", 0.2786, 0.5734, 0.6504], ["C", "2a", 0.3724, 0.5903, 0.4066], ["C", "2a", 0.416, 0.6053, 0.5726], ["C", "2a", 0.4839, 0.1238, 0.6824], ["H", "2a", -0.0059, 0.4061, 0.7577], ["H", "2a", 0.0891, 0.9783, 0.6642], ["H", "2a", 0.0216, 0.7909, 0.9774], ["H", "2a", 0.091, 0.1313, 0.2981], ["H", "2a", 0.1795, 0.9404, 0.4237], ["H", "2a", 0.1746, 0.9434, 0.9837], ["H", "2a", 0.1524, 0.531, 0.1949], ["H", "2a", 0.2494, 0.6777, 0.8698], ["H", "2a", 0.3139, 0.4561, 0.8755], ["H", "2a", 0.3571, 0.1881, 0.607], ["H", "2a", 0.4443, -0.0062, 0.7291], ["H", "2a", 0.4699, 0.6231, 0.8708], ["H", "2a", 0.4429, 0.1421, 0.3581], ["H", "2a", 0.4583, 0.7126, 0.214], ["O", "2a", 0.1519, 0.8099, 0.9771], ["N", "2a", 0.3308, 0.5832, 0.8246], ["Cl", "2a", 0.2594, 0.2258, 0.0092]], "relaxed_in": "r²SCAN+rVV10", "starting_structure": "a measured one from the Crystallography Open Database"}, "ground_state": {"method": "r²SCAN+rVV10", "program": "dft", "energy_above_hull_meV_per_atom": 94, "magnetic_order": "none"}, "notes_on_the_results": {"notes": ["Electrons, whose edge lies at Γ: 2.07 mₑ along a, 2.76 along b and over 130 normal to the ab plane, with a harmonic mean of 3.52. Their density-of-states mass, with all bands and valleys, is 5.18 mₑ. At the edge's own wavevector, the next band lies 0.10 eV higher. Among the states within 0.1 eV of the edge, that vertical distance falls to about 0.01 eV.", "Holes, whose edge lies at Γ: 2.11 mₑ at 2° from a, 2.24 along b and 53 at 2° from the normal to the ab plane, with a harmonic mean of 3.20. Their density-of-states mass, with all bands and valleys, is 3.92 mₑ. At the edge's own wavevector, the next band lies 0.56 eV lower. Among the states within 0.1 eV of the edge, that vertical distance falls to about 0.35 eV.", "The remaining notes are on the crystal's structure and ground state.", "Its volume ends 9% smaller than in the measured structure from which it began. The calculation leaves out thermal and zero-point expansion."], "on_the_method": {"known_error": "We have no test on crystals of molecules or on bands as narrow as its electrons' and holes', whose masses depend strongly on the functional, and whose real carriers often hop as small polarons."}}, "run_times": {"this_property": ["r²SCAN+rVV10 single point with band energies, 6 runs (50 atoms, 24 k-points): from 12 s (bands at 2 k-points) to 53 s (bands at 320 k-points) on 16 vCPUs (AMD EPYC), summing to 3.2 min.", "BoltzTraP2, band interpolation and Boltzmann transport (50 atoms, 6 bands, 401 irreducible k-points): 3 s on 4 vCPUs (AMD EPYC).", "Together these used 52 vCPU-minutes."]}}